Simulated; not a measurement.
{"formula": "Ca4GdO(BO3)3", "space_group": "Cm", "property": "relaxed structure and ground state", "method": {"name": "AM05", "program": "VASP 6.6.1", "in_general": "The crystal is relaxed with density functional theory in VASP, a plane-wave PAW code, using AM05, a GGA functional, with spin. DFT starts from a learned potential's guess (PET-MAD or PET-OMat) where that lies near the starting structure, and from the starting structure too where the guess goes far. A few collinear magnetic orders are tried wherever a moment survives, and the relaxation keeps the starting symmetry unless such an order lowers it. All this is at 0 K, for perfectly ordered crystals, without zero-point energy, spin–orbit coupling, a Hubbard U or long-range dispersion forces. VASP gives the energies, forces and stresses, and our own optimiser moves the atoms and the cell, with the stress corrected for the finite cutoff."}, "caution": "Some of these results are doubtful; see the notes after them.", "values": {"volume_Å3_per_atom": 12.46, "density_g_per_cm3": 3.78, "band_gap_eV": 3.31, "least_direct_gap_eV": 3.31, "magnetic_order": "ferromagnetic", "net_spin_moment_μB_per_formula_unit": 7.0, "largest_atomic_spin_moment_μB": 6.77}, "structure": {"cell": {"a": 8.07, "b": 15.993, "c": 3.544, "beta": 101.28}, "sites": [["Ca", "4b", 0, 0.1128, 0], ["Ca", "4b", 0.1224, 0.318, 0.3323], ["Gd", "2a", 0.3589, 0, 0.6751], ["B", "2a", 0.7335, 0, 0.3741], ["B", "4b", 0.3079, 0.1948, 0.7546], ["O", "2a", 0.1863, 0, 0.0947], ["O", "2a", 0.5585, 0, 0.28], ["O", "4b", 0.1501, 0.172, 0.5556], ["O", "4b", 0.3197, 0.4251, 0.4209], ["O", "4b", 0.3257, 0.27, 0.947], ["O", "4b", 0.4463, 0.1428, 0.7562]], "relaxed_in": "AM05", "starting_structure": "a measured one from the Crystallography Open Database", "before_relaxation": {"space_group": "Cm", "cell": {"a": 8.078, "b": 15.981, "c": 3.552, "beta": 101.26}, "sites": [["Ca", "4b", 0, 0.1127, 0], ["Ca", "4b", 0.1203, 0.3184, 0.3258], ["Gd", "2a", 0.3585, 0, 0.6737], ["B", "2a", 0.7347, 0, 0.3748], ["B", "4b", 0.3076, 0.1944, 0.7556], ["O", "2a", 0.1844, 0, 0.0949], ["O", "2a", 0.5609, 0, 0.2824], ["O", "4b", 0.151, 0.1724, 0.5591], ["O", "4b", 0.3196, 0.4254, 0.4227], ["O", "4b", 0.3275, 0.2684, 0.951], ["O", "4b", 0.4447, 0.143, 0.7518]]}}, "measured": ["Measured at an unlisted temperature: a = 8.078 Å, b = 15.981 Å, c = 3.552 Å and β = 101.26° (Mougel et al., Journal of Materials Chemistry, 1998; COD 7209446). The relaxed volume is 0.3% smaller. In the measured cell, the relaxed fractional coordinates put every atom within 0.04 Å of its measured place."], "notes_on_the_results": {"notes": ["Relaxed Ca₄GdO(BO₃)₃: space group Cm, 18 atoms in the primitive cell, 12.46 Å³ per atom, 3.78 g/cm³", "Neighbours: Ca1 has 6 O at 2.30 to 2.36 Å [CaO₆ octahedron, angles 80 to 101°]. Ca2 has 8 O at 2.32 to 2.96 Å. Gd has 6 O at 2.23 to 2.42 Å [GdO₆ octahedron, angles 76 to 105°; 2 more O at 3.21 Å]. B1 and B2 have 3 O at 1.38 to 1.39 Å. O1 has 2 Gd at 2.23 and 2.25 Å and 2 Ca at 2.33 Å. O2 has 1 B at 1.39 Å and 2 Gd at 2.33 and 2.42 Å. O3 and O4 have 1 B at 1.38 Å and 3 Ca at 2.30 to 2.46 Å. O5 has 1 B at 1.38 Å and 4 Ca at 2.33 to 2.88 Å. O6 has 1 B at 1.39 Å, 2 Ca at 2.33 and 2.35 Å and 1 Gd at 2.39 Å. The shortest Ca–B distance is 2.74 Å, Ca–Ca 3.54 Å, Gd–Gd 3.54 Å and Ca–Gd 3.78 Å.", "Elemental O couldn't be calculated in AM05, so there is no formation energy.", "Magnetism: undecided, since the lowest states are too close to rank with confidence. One has opposed spins and no net moment, and the results here are for another, which is ferromagnetic, with a net moment of 7.00 μB per formula unit (μ₀M = 0.364 T). The moments within atomic spheres, whose radii are about 0.4 of each atom's shortest bond and so grow with it, are Gd 6.77 μB.", "No state is clearly lower than this one, of those found from seven collinear starts. On the structure relaxed from parallel spins, rougher runs with fewer k-points give the states these energies in meV per Gd, by the share of Gd–Gd pairs that are opposed: half at 3.54 Å, all at 8.07 Å and half at 8.96 Å, −6.3; all at 3.54 Å, all at 8.07 Å and half at 8.96 Å, −4.6; all at 3.54 Å, none at 8.07 Å and none at 8.96 Å, −4.2; all at 3.54 Å, none at 8.07 Å and all at 8.96 Å, −3.0; parallel, 0. With the full k-points, and relaxed only where that promised a gain, the best other state lies 4.1 meV per Gd lower. That is within these runs' error, and here parallel spins are shown. The list leaves out further states, from −1.5 up.", "By our own fit to the orders' energies, the Gd–Gd pairs at 3.54 Å favour opposed spins, yet this order has them parallel. So a non-collinear order, which this search leaves out, is likely to be lower.", "Band gap (AM05): 3.31 eV, direct, at Γ. Both edges belong to the minority spin."]}, "run_times": {"this_calculation": ["VASP, AM05 single point, 16 runs (spin-polarised): from 44 s (18 atoms, 20 k-points, light settings) to 58 min (72 atoms, 36 k-points) on 32 vCPUs, summing to 2.4 h.", "The learned potential PET-OMat, finite-difference Hessian to precondition DFT's relaxation (18 atoms): 12 s on 4 vCPUs (AMD EPYC).", "VASP, AM05 relaxation (18 atoms, 24 k-points, spin-polarised, 3 steps): 2.4 min on 32 vCPUs (AMD EPYC).", "VASP, AM05 single point with band energies (18 atoms, 144 k-points, bands at 99 k-points, spin-polarised): 7.7 min on 32 vCPUs (AMD EPYC).", "Together these used 83 vCPU-hours."]}}